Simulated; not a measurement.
{"formula": "BiVO4", "space_group": "I4_1/amd", "property": "the elastic constants, and the bulk, shear and Young's moduli", "method": {"name": "small strains, starting from the crystal as relaxed in rev-vdW-DF2", "program": "VASP 6.6.1", "run_in": "rev-vdW-DF2", "as_run": ["VASP strained the relaxed crystal, in rev-vdW-DF2."], "in_general": "The cell is strained slightly along each independent direction, its atoms are relaxed, and the elastic constants are read from the stresses, in the ground state's own method and magnetic order. The moduli are Hill's means for a dense polycrystal at 0 K. They say how a perfect crystal gives at first, and nothing of when it yields or breaks. Our DFT code, VASP or ABINIT gives the forces and stresses, and our own scripts fit the constants to them. Outside our DFT code they also relax the atoms, and they correct VASP's stress for its cutoff."}, "notes": ["VASP strained the relaxed crystal, in rev-vdW-DF2."], "caution": "Some of these results are doubtful; see the notes after them.", "values": {"bulk_modulus_in_GPa": 118, "shear_modulus_in_GPa": 35, "Young's_modulus_in_GPa": 97}, "structure": {"origin_choice": 2, "cell": {"a": 7.336, "c": 6.465}, "sites": [["Bi", "4a", 0, 0.75, 0.125], ["V", "4b", 0, 0.25, 0.375], ["O", "16h", 0, 0.0686, 0.2059]], "relaxed_in": "rev-vdW-DF2", "starting_structure": "a measured one from the Crystallography Open Database"}, "notes_on_the_results": {"notes": ["Elastic constants in GPa (atoms relaxed under strains of about 1%, x along a and y in the plane of a and b): C₁₁ = 197, C₁₂ = 42.4, C₁₃ = 85.2, C₃₃ = 267, C₄₄ = 35.2, C₆₆ = 8.7.", "A polycrystal, by Hill's mean: bulk modulus 118 GPa, shear modulus 35.4 GPa, Young's modulus 96.6 GPa, Poisson's ratio 0.36. The crystal is so anisotropic that the mean is only a rough guide, since Reuss's and Voigt's bounds put the shear modulus between 25.1 and 45.8 GPa."]}, "run_times": {"this_calculation": ["The learned potential PET-OMat, finite-difference Hessian to precondition DFT's relaxation, 4 runs (12 atoms): 9 to 10 s each on 4 vCPUs (AMD EPYC), summing to 37 s.", "VASP, rev-vdW-DF2 relaxation in a fixed cell for the elastic constants, 4 runs (12 atoms, 5×5×5 k-mesh): from 4.1 min (3 steps) to 10 min (4 steps) on 16 vCPUs (AMD EPYC), summing to 23 min.", "Together these used 6.3 vCPU-hours."]}}